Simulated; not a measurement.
{"material": "amorphous SiO₂/largely crystalline HfO₂ with an oxide layer of 75% W and 25% Ge", "family": "dipole layers between amorphous silica and largely crystalline hafnia", "design": {"dopant": "W", "codopant": "Ge", "share": 25}, "added_cations_1e14_per_cm2": {"Ge": 1.81, "W": 5.44}, "method": "Learned potentials made this structure. NEP89 quenched the two films, and PET-MAD relaxed them, and then, with every mass set to 25 u, melted the middle of the stack at 5000 K, held it at 3200 K for 4.5 ps, cooled it to 1400 K in 9 ps and then to 100 K, and relaxed it. r²SCAN at 500 eV (PAW, Γ point, dipole correction) then relaxed it for up to 12 steps, towards 0.12 eV/Å. Atoms tagged 0 stayed where the potentials put them, and those tagged 2 moved as one body. The undoped stacks' and crystalline oxides' values were calculated beforehand in the DFT code, with the same PAW files. A threshold shift is the vacuum step of a blank, which is the same stack with a layer of HfO₂, less this stack's.", "check_against_measurements": "This method missed its check: for six elements, differences between mean shifts were 0.32 V off, where 0.25 was allowed and predicting no change gives 0.44. That supports a large change's direction, and not its size. The other quantities are unchecked. No measured shift was compared for Ge. No measured shift was compared for W.", "limits": "There is no silicon channel, gate metal or fixed charge, and the layer was put at the interface by hand. The potentials have no explicit long-range electrostatics. PET-MAD's energies favour large dipoles more than r²SCAN's do, so it probably exaggerates differences between layers. The slab's free faces can set its gap. The melt's height is fixed by an assumed volume for each oxide, which the added thickness mostly repeats.", "note": "This is one small glass. Its step scatters from glass to glass by 0.6 to 1.2 V, depending on the layer, so only the mean of many is a prediction. A state's shares are as the DFT code divides it among the atoms, and another division would give other shares.", "zero_of_the_shifts": "The blank only adds HfO₂ to HfO₂, which should shift nothing, yet its vacuum step lies 0.26 ± 0.05 V from that of the stack with no layer, for an unknown cause. So the zero of these shifts is unsure by about that much, and those from the blank were mostly more negative than the measured ones.", "threshold_shift_of_all_cells_V": {"mean": -0.291, "standard_error": 0.09, "cells": 120, "mean_from_the_stack_with_no_layer": -0.028}, "r2SCAN": {"vacuum_step_hafnia_less_silica_eV": -0.608, "slab_gap_eV": 2.883, "highest_filled_state_shares": {"O": 0.95, "Si": 0.0, "Hf": 0.05, "W": 0.0, "Ge": 0.0}, "lowest_empty_state_shares": {"O": 0.39, "Si": 0.01, "Hf": 0.01, "W": 0.58, "Ge": 0.01}, "threshold_shift_V": -1.019, "largest_force_left_eV_per_angstrom": 0.084, "dopants": {"Ge": {"effective_coordination_number": 4.45, "oxygen_bond_angstrom": 1.803, "share_of_its_oxygens_on_Si": 0.0, "share_of_its_oxygens_on_Hf": 0.5}, "W": {"effective_coordination_number": 4.18, "oxygen_bond_angstrom": 1.814, "share_of_its_oxygens_on_Si": 0.16, "share_of_its_oxygens_on_Hf": 0.32}}, "Si_O_Si_bridges": 46, "oxygens_on_one_Si": 4, "O_O_bonds": 0}, "structure_from_the_learned_potentials": {"cell_angstrom": [10.5, 10.5, 31.0], "elements": "O O O Si O Si Si Si O O O O O O Si O Si Si O O O O O O Si O Si O O Si Si Si O Si O O O Si Si O O O O O O O O Si O O O Si O Si O O O O O O Si O Si O Si O Si O Si O Si O O O O O O O Hf O O O O O O Hf Hf Hf O Hf O Hf O O Hf O O O O O O O O O O Hf O O Hf O O O O Hf O Hf Hf O O O O Hf O Hf O O Hf O O O Hf Hf O O Hf Hf Hf Hf O Hf Hf O O Hf W O O O O O O O O O O O Ge O Ge O O O O O W W O W O O O W O W", "tags": "101000111111111001111000110001010101111100111011101011100000001001110000112112112122122211111222121211211222112211112222212112211111212222212221111111111111111111111111111111", "positions_angstrom": [[5.937, 7.575, 11.62], [4.009, 0.845, 6.064], [1.411, 1.304, 12.079], [4.506, 9.771, 6.179], [3.148, 3.468, 6.531], [2.521, 4.906, 7.128], [2.993, 4.985, 10.039], [9.18, 2.957, 9.546], [5.23, 9.858, 12.66], [9.769, 5.295, 11.976], [6.929, 3.138, 14.54], [10.351, 8.932, 12.521], [1.484, 5.406, 10.42], [8.323, 7.209, 12.678], [4.6, 10.229, 14.075], [4.399, 2.02, 8.424], [7.486, 9.611, 6.37], [4.23, 2.273, 10.072], [3.444, 0.767, 13.611], [3.695, 0.95, 10.866], [7.697, 9.596, 12.135], [7.993, 0.663, 6.229], [10.472, 0.589, 6.613], [8.596, 8.468, 5.956], [6.207, 9.187, 11.622], [6.45, 5.252, 10.14], [9.773, 7.464, 6.512], [3.448, 8.718, 5.468], [9.188, 4.302, 8.641], [2.785, 0.485, 12.141], [3.411, 1.947, 7.126], [8.478, 5.626, 12.916], [0.634, 7.739, 5.622], [0.523, 2.618, 11.969], [2.069, 1.305, 7.785], [2.443, 9.38, 12.141], [1.418, 6.81, 12.596], [8.888, 8.528, 11.944], [0.887, 5.411, 11.931], [7.984, 3.049, 10.586], [2.666, 6.396, 6.42], [0.243, 10.16, 9.009], [9.047, 8.419, 10.323], [3.092, 3.401, 10.328], [1.305, 3.947, 12.54], [9.349, 5.873, 6.439], [5.918, 9.78, 10.141], [1.258, 8.31, 11.937], [1.099, 8.097, 10.332], [8.902, 1.745, 8.507], [5.518, 2.894, 10.89], [9.834, 4.478, 7.153], [4.047, 5.943, 10.821], [6.755, 3.95, 11.051], [0.021, 2.764, 10.437], [1.863, 9.152, 7.308], [10.144, 7.732, 8.089], [6.03, 9.548, 5.597], [9.42, 3.087, 6.347], [0.948, 4.583, 7.301], [9.185, 1.55, 6.907], [3.348, 5.159, 8.485], [5.516, 6.538, 10.443], [7.209, 9.273, 7.933], [2.166, 7.961, 6.193], [2.401, 9.071, 16.7], [10.374, 8.615, 9.409], [7.233, 4.686, 12.449], [1.078, 0.036, 7.669], [4.611, 9.432, 7.776], [5.838, 8.989, 8.731], [5.655, 7.423, 9.119], [9.258, 4.384, 18.023], [4.127, 8.893, 14.813], [1.639, 4.317, 25.48], [5.699, 2.334, 19.974], [5.789, 7.724, 21.726], [4.078, 0.808, 25.53], [9.732, 0.855, 20.17], [8.417, 4.331, 21.652], [1.674, 2.57, 23.523], [0.78, 5.996, 20.006], [1.638, 0.817, 25.476], [6.891, 7.811, 25.481], [0.474, 0.861, 21.878], [5.516, 4.311, 24.007], [0.268, 4.314, 24.005], [8.184, 6.06, 25.105], [0.602, 4.29, 21.899], [7.141, 2.667, 21.397], [5.666, 9.634, 19.892], [2.135, 6.011, 21.453], [7.053, 2.282, 17.392], [4.081, 4.31, 25.531], [5.516, 0.809, 24.008], [9.329, 0.813, 25.532], [0.565, 9.685, 20.094], [1.676, 9.562, 23.522], [8.449, 6.903, 17.013], [9.332, 4.312, 25.53], [8.212, 1.01, 15.355], [0.543, 7.84, 21.874], [9.647, 2.565, 23.715], [0.502, 0.398, 17.941], [8.283, 0.919, 21.557], [8.182, 9.56, 25.106], [9.652, 9.565, 23.717], [4.399, 2.56, 23.717], [7.142, 9.575, 21.361], [3.076, 4.143, 21.634], [6.926, 6.062, 23.521], [9.65, 6.062, 23.711], [3.074, 7.926, 21.513], [4.491, 0.763, 20.089], [3.864, 5.994, 20.241], [9.908, 4.424, 20.227], [8.181, 2.562, 25.107], [4.401, 9.559, 23.714], [6.927, 9.556, 23.524], [6.891, 4.314, 25.477], [1.64, 7.811, 25.474], [4.553, 4.119, 20.169], [1.677, 6.059, 23.518], [9.808, 7.843, 20.237], [4.157, 0.939, 17.992], [4.401, 6.06, 23.714], [0.265, 0.815, 24.007], [5.766, 0.746, 21.888], [3.046, 0.788, 21.531], [5.782, 4.348, 21.894], [1.936, 9.569, 21.517], [1.844, 2.539, 21.395], [9.332, 7.81, 25.527], [8.43, 2.618, 19.642], [0.268, 7.811, 24.002], [5.519, 7.809, 24.007], [2.932, 6.059, 25.103], [2.931, 2.561, 25.106], [4.081, 7.809, 25.531], [7.201, 6.069, 21.257], [2.932, 9.558, 25.105], [6.924, 2.56, 23.524], [6.888, 0.81, 25.477], [4.515, 7.897, 19.985], [3.887, 7.743, 16.301], [2.955, 9.547, 19.493], [5.715, 0.419, 15.024], [6.961, 4.867, 17.046], [9.722, 2.359, 12.961], [0.315, 8.092, 18.253], [0.521, 1.021, 15.088], [6.666, 4.538, 19.667], [9.726, 3.461, 15.714], [3.16, 2.557, 19.636], [0.381, 5.952, 16.328], [8.612, 9.584, 19.844], [6.76, 6.57, 17.564], [3.176, 6.355, 15.653], [7.559, 3.701, 18.369], [8.743, 5.492, 14.521], [3.826, 7.509, 18.097], [0.433, 2.594, 19.955], [6.332, 7.047, 19.194], [5.752, 7.381, 16.374], [1.446, 9.453, 18.201], [6.385, 2.016, 15.692], [8.29, 7.831, 21.649], [9.307, 5.374, 16.328], [8.765, 6.147, 19.896], [1.99, 2.781, 16.988], [4.687, 2.656, 16.005], [3.574, 2.642, 17.584], [4.288, 4.238, 18.115], [9.639, 1.945, 14.778]]}, "structure_after_r2SCAN": {"cell_angstrom": [10.5, 10.5, 31.0], "elements": "O O O Si O Si Si Si O O O O O O Si O Si Si O O O O O O Si O Si O O Si Si Si O Si O O O Si Si O O O O O O O O Si O O O Si O Si O O O O O O Si O Si O Si O Si O Si O Si O O O O O O O Hf O O O O O O Hf Hf Hf O Hf O Hf O O Hf O O O O O O O O O O Hf O O Hf O O O O Hf O Hf Hf O O O O Hf O Hf O O Hf O O O Hf Hf O O Hf Hf Hf Hf O Hf Hf O O Hf W O O O O O O O O O O O Ge O Ge O O O O O W W O W O O O W O W", "tags": "101000111111111001111000110001010101111100111011101011100000001001110000112112112122122211111222121211211222112211112222212112211111212222212221111111111111111111111111111111", "positions_angstrom": [[5.899, 7.563, 11.621], [4.009, 0.845, 6.064], [1.348, 1.255, 12.082], [4.506, 9.771, 6.179], [3.148, 3.468, 6.531], [2.521, 4.906, 7.128], [2.962, 4.979, 10.034], [9.151, 2.959, 9.548], [5.214, 9.833, 12.686], [9.729, 5.242, 11.981], [6.788, 2.991, 14.47], [10.323, 8.882, 12.513], [1.439, 5.356, 10.414], [8.291, 7.164, 12.651], [4.515, 10.144, 14.085], [4.399, 2.02, 8.424], [7.486, 9.611, 6.37], [4.198, 2.252, 10.076], [3.389, 0.71, 13.604], [3.636, 0.932, 10.859], [7.676, 9.565, 12.144], [7.993, 0.663, 6.229], [10.472, 0.589, 6.613], [8.596, 8.468, 5.956], [6.182, 9.172, 11.632], [6.372, 5.228, 10.153], [9.773, 7.464, 6.512], [3.448, 8.718, 5.468], [9.188, 4.302, 8.641], [2.729, 0.448, 12.132], [3.411, 1.947, 7.126], [8.434, 5.583, 12.919], [0.634, 7.739, 5.622], [0.459, 2.573, 11.994], [2.069, 1.305, 7.785], [2.412, 9.338, 12.116], [1.384, 6.76, 12.58], [8.857, 8.49, 11.936], [0.844, 5.356, 11.927], [7.925, 3.049, 10.545], [2.666, 6.396, 6.42], [0.243, 10.16, 9.009], [9.022, 8.416, 10.312], [3.077, 3.397, 10.319], [1.257, 3.897, 12.55], [9.349, 5.873, 6.439], [5.9, 9.774, 10.149], [1.227, 8.262, 11.928], [1.072, 8.063, 10.32], [8.902, 1.745, 8.507], [5.479, 2.851, 10.91], [9.834, 4.478, 7.153], [3.986, 5.971, 10.811], [6.7, 3.925, 11.057], [-0.033, 2.738, 10.461], [1.863, 9.152, 7.308], [10.144, 7.732, 8.089], [6.03, 9.548, 5.597], [9.42, 3.087, 6.347], [0.948, 4.583, 7.301], [9.185, 1.55, 6.907], [3.348, 5.159, 8.485], [5.469, 6.538, 10.442], [7.209, 9.273, 7.933], [2.166, 7.961, 6.193], [2.288, 9.02, 16.691], [10.355, 8.617, 9.41], [7.19, 4.645, 12.449], [1.078, 0.036, 7.669], [4.611, 9.432, 7.776], [5.838, 8.989, 8.731], [5.655, 7.423, 9.119], [9.142, 4.306, 18.037], [3.991, 8.794, 14.766], [1.565, 4.195, 25.5], [5.6, 2.234, 19.996], [5.713, 7.585, 21.713], [4.004, 0.686, 25.549], [9.644, 0.738, 20.189], [8.327, 4.2, 21.674], [1.6, 2.449, 23.543], [0.692, 5.873, 20.02], [1.564, 0.695, 25.496], [6.817, 7.69, 25.5], [0.392, 0.742, 21.89], [5.442, 4.189, 24.026], [0.194, 4.192, 24.024], [8.11, 5.938, 25.124], [0.512, 4.18, 21.913], [7.05, 2.541, 21.419], [5.557, 9.518, 19.924], [2.042, 5.91, 21.472], [6.989, 2.184, 17.372], [4.007, 4.188, 25.55], [5.442, 0.688, 24.027], [9.255, 0.691, 25.552], [0.456, 9.558, 20.113], [1.602, 9.44, 23.542], [8.306, 6.797, 16.994], [9.258, 4.19, 25.55], [8.108, 0.902, 15.326], [0.47, 7.714, 21.884], [9.573, 2.443, 23.734], [0.382, 0.305, 17.99], [8.198, 0.803, 21.566], [8.108, 9.438, 25.125], [9.578, 9.443, 23.736], [4.325, 2.438, 23.736], [7.053, 9.449, 21.373], [2.986, 4.036, 21.657], [6.852, 5.941, 23.541], [9.576, 5.941, 23.731], [3.002, 7.829, 21.52], [4.404, 0.656, 20.118], [3.749, 5.889, 20.238], [9.816, 4.313, 20.254], [8.107, 2.44, 25.127], [4.327, 9.437, 23.734], [6.853, 9.435, 23.543], [6.816, 4.192, 25.497], [1.566, 7.689, 25.494], [4.453, 4.025, 20.195], [1.603, 5.937, 23.538], [9.711, 7.726, 20.258], [4.076, 0.841, 18.006], [4.327, 5.938, 23.734], [0.191, 0.694, 24.026], [5.685, 0.635, 21.896], [2.958, 0.675, 21.549], [5.696, 4.232, 21.907], [1.842, 9.454, 21.533], [1.754, 2.429, 21.419], [9.258, 7.688, 25.546], [8.317, 2.517, 19.647], [0.194, 7.689, 24.022], [5.445, 7.687, 24.027], [2.858, 5.937, 25.122], [2.857, 2.44, 25.125], [4.007, 7.687, 25.55], [7.121, 5.943, 21.297], [2.858, 9.437, 25.124], [6.85, 2.438, 23.544], [6.814, 0.689, 25.497], [4.415, 7.78, 19.963], [3.732, 7.659, 16.273], [2.838, 9.448, 19.494], [5.587, 0.297, 15.11], [6.84, 4.743, 17.035], [9.658, 2.31, 12.983], [0.228, 7.983, 18.263], [0.411, 0.915, 15.115], [6.561, 4.452, 19.671], [9.59, 3.358, 15.744], [3.07, 2.446, 19.658], [0.256, 5.863, 16.346], [8.506, 9.46, 19.867], [6.602, 6.452, 17.503], [2.962, 6.301, 15.636], [7.455, 3.603, 18.381], [8.669, 5.427, 14.518], [3.704, 7.424, 18.067], [0.332, 2.481, 19.98], [6.2, 6.955, 19.122], [5.59, 7.231, 16.294], [1.336, 9.359, 18.209], [6.275, 1.924, 15.689], [8.216, 7.714, 21.675], [9.188, 5.276, 16.343], [8.665, 6.031, 19.926], [1.898, 2.651, 16.993], [4.604, 2.593, 16.025], [3.477, 2.536, 17.615], [4.172, 4.135, 18.135], [9.538, 1.847, 14.791]]}, "run_times": ["melt and quench of 2 cells with the learned potential PET-MAD, 64 runs (174 atoms): 2,269 to 6,109 s each on 4 vCPUs (AMD EPYC, Intel Xeon).", "r²SCAN relaxation, 127 runs (174 atoms): 127 to 1,361 s each on 16 vCPUs (AMD EPYC, Intel Xeon).", "HSE06 single point, 4 runs (174 atoms): 421 to 807 s each on 16 vCPUs (AMD EPYC, Intel Xeon)."]}